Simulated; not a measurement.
{"formula": "MnS", "space_group": "P6_3mc", "property": "magnetic ground state among collinear orders", "method": {"name": "r²SCAN", "program": "dft", "known_error": "On insulators without a U in our tests, it told rightly whether a magnet has a net moment or is an antiferromagnet in 124 of 135, missed measured ordered moments by 0.4 μB on average, and gave an order to 9 of 22 that really have none. Its competing phases and elements may have used one too. Put on one zero, their energies agreed within 0.13 meV per atom in nine of ten, but about one magnetic run in fifty ended in another state."}, "notes": ["The moments are spins alone, and a site's is that within a sphere whose radius is about 0.4 of its atom's shortest bond."], "caution": "Some of these results are doubtful; see the notes after them.", "values": {"magnetic_order": "antiferromagnetic", "kind_of_order_is_decided_in_this_method": true, "net_moment_μB_per_formula_unit": 0.0, "site_moments_μB": {"Mn": [4.14, -4.14]}, "list_of_orders": [{"order": "the ground state's order (spins opposed in 2/3 of the Mn–Mn pairs at 3.97 Å, 1/3 at 5.65 Å and 1/3 at 6.95 Å)", "energy_meV_per_magnetic_atom": -153}, {"order": "spins opposed in 2/3 of the Mn–Mn pairs at 3.97 Å, none at 5.65 Å and 2/3 at 6.95 Å", "energy_meV_per_magnetic_atom": -152}, {"order": "spins opposed in half of the Mn–Mn pairs at 3.97 Å, half at 5.65 Å and 1/3 at 6.95 Å", "energy_meV_per_magnetic_atom": -138}, {"order": "spins opposed in half of the Mn–Mn pairs at 3.97 Å, half at 5.65 Å and 2/3 at 6.95 Å", "energy_meV_per_magnetic_atom": -136}, {"order": "spins opposed in all of the Mn–Mn pairs at 3.97 Å, all at 5.65 Å and none at 6.95 Å", "energy_meV_per_magnetic_atom": -104}, {"order": "parallel spins", "energy_meV_per_magnetic_atom": 0}]}, "structure": {"cell": {"a": 3.92, "c": 6.426}, "sites": [["Mn", "2b", "1/3", "2/3", 0], ["S", "2b", "1/3", "2/3", 0.3744]], "relaxed_in": "r²SCAN", "starting_structure": "a calculated one from the Materials Project"}, "measured": ["The measured magnetic order is antiferromagnetic, at low temperature (quoted by Capetti et al., Beilstein Journal of Nanotechnology, 2015).", "A real order can be non-collinear, or repeat over a longer distance than any of the few arrangements that are calculated."], "ground_state": {"method": "r²SCAN", "program": "dft", "energy_above_hull_meV_per_atom": 0}, "notes_on_the_results": {"notes": ["By their coarse meshes of k-points, the list's energies can be several meV off.", "Spins are opposed in 2/3 of the Mn–Mn pairs at 3.93 Å and in 1/3 at 5.55 Å.", "This is the lowest state found from eight collinear starts. The list's distances and energies, per Mn, are from rougher runs with fewer k-points, on the structure relaxed from parallel spins. With the two compared states relaxed and with the full k-points, this state lies 174 meV per Mn below parallel spins. The list leaves out further states, from −118 up.", "In its magnetic order, a distortion strains the crystal by up to 0.3%, which is averaged out in the structure that is given.", "Without a U, the gap in r²SCAN of a compound with moments on an open d shell can be several times too narrow."]}}